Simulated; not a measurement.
{"formula": "Li4PdPtH4", "space_group": "P4/mmm", "property": "relaxed structure and formation energy", "method": {"name": "r²SCAN", "program": "dft", "known_error": "On compounds other than oxides and halides in our tests, it missed measured formation enthalpies by 0.06 eV per atom and volumes by 1.6% on average. Its competing phases and elements may have used any of our builds. Put on one zero, their energies agreed within 0.13 meV per atom in nine of ten, but about one magnetic run in fifty ended in another state."}, "notes": ["A learned potential took the relaxation's first steps, and DFT finished it. No distortion of lower symmetry was looked for, except any that an order of spins or orbitals brings, so the crystal may be unstable against one.", "The values with spin–orbit coupling rest on a further run, with no atom moved. All the others leave it out.", "The hull is built from a list of measured and predicted phases of these elements, in the same method. Most of those were relaxed by a learned potential and then loosely by DFT, which in a few left the potential's cell as it was.", "In our tests the cohesive energies of 22 transition metals missed by 0.4 eV per atom on average, and a compound carries its elements' errors in proportion.", "The states at the Fermi level are averaged over about 0.1 eV.", "The formation energy leaves out zero-point energy, which matters with so much hydrogen.", "A label such as Li1 counts that element's sites, in the structure's order.", "The formation energy is relative to bcc Li, fcc Pd (ferromagnetic in r²SCAN, unlike the real metal; the moments lower that metal by about 10 meV per Pd atom), fcc Pt and H₂ molecules.", "Our list of phases has no other structure of this formula, so none was compared."], "structure": {"cell": {"a": 3.106, "c": 10.17}, "sites": [["Li", "2g", 0, 0, 0.3607], ["Li", "2h", 0.5, 0.5, 0.1446], ["Pd", "1a", 0, 0, 0], ["Pt", "1d", 0.5, 0.5, 0.5], ["H", "2g", 0, 0, 0.1643], ["H", "2h", 0.5, 0.5, 0.3378]], "relaxed_in": "r²SCAN", "before_relaxation": {"source": "a guess, made by putting other elements into another crystal's structure, and relaxing or resizing it with learned potentials", "space_group": "P4/mmm", "cell": {"a": 3.09, "c": 10.267}, "sites": [["Li", "2g", 0, 0, 0.3593], ["Li", "2h", 0.5, 0.5, 0.1447], ["Pd", "1a", 0, 0, 0], ["Pt", "1d", 0.5, 0.5, 0.5], ["H", "2g", 0, 0, 0.1628], ["H", "2h", 0.5, 0.5, 0.3388]]}}, "values": {"formation_energy_eV_per_atom": -0.506, "energy_above_hull_meV_per_atom": 1, "cohesive_energy_eV_per_atom": 3.05, "band_gap_eV": 0.0, "states_at_fermi_level_per_eV_per_atom": 0.08, "unenhanced_sommerfeld_coefficient_mJ_per_K2_per_mol_of_atoms": 0.2, "density_g_per_cm3": 5.64, "volume_Å3_per_atom": 9.81, "magnetic_order": "none", "formation_energy_with_spin_orbit_eV_per_atom": -0.497, "band_gap_with_spin_orbit_eV": 0.0, "states_at_fermi_level_with_spin_orbit_per_eV_per_atom": 0.09, "dimensions_of_bonding": 3, "is_polar": false, "nearest_neighbours_Å": {"Pt–H": 1.65, "Pd–H": 1.67, "Li–H": 1.96}, "neighbours": {"Li1": "5 H (1 at 2.00 and 4 at 2.21 Å)", "Li2": "5 H (1 at 1.96 and 4 at 2.21 Å)", "Pd": "2 H at 1.67 Å (180° apart)", "Pt": "2 H at 1.65 Å (180° apart)", "H1": "1 Pd at 1.67 Å and 5 Li (1 at 2.00 and 4 at 2.21 Å)", "H2": "1 Pt at 1.65 Å and 5 Li (1 at 1.96 and 4 at 2.21 Å)"}, "shortest_distances_of_other_pairs_Å": {"Li–Pt": 2.61, "Li–Pd": 2.64, "Li–Li": 2.83, "Pd–Pd": 3.11, "Pt–Pt": 3.11}, "lowest_mixture_of_other_formulas": [{"formula": "Li2PdH2", "space_group": "I4/mmm", "share_of_atoms": 0.5, "formation_energy_eV_per_atom": -0.463, "structure_is_from": "the Materials Project"}, {"formula": "Li2PtH2", "space_group": "Immm", "share_of_atoms": 0.5, "formation_energy_eV_per_atom": -0.55, "structure_is_from": "the Materials Project"}], "energy_above_that_mixture_meV_per_atom": 1}, "notes_on_the_results": {"notes": ["Through its 5 H, each Li shares edges with 8 Li, and corners with 4 Li (Li–H–Li 168 to 170°). That count leaves out Pd and Pt.", "The relaxed crystal is itself among the listed phases, one built by analogy with a form of Na₄PdPtH₄.", "No moments survive from a start with parallel spins.", "Its electrons could fill whole bands, but these overlap the next by at least 1.17 eV."]}, "run_times": {"relaxation_and_ground_state": ["The learned potential PET-MAD, first guess at the structure, which DFT may not use (10 atoms): 15 s on 4 vCPUs (Intel Xeon).", "r²SCAN single point, 4 runs (10 atoms): from 3 s (324 k-points, light settings) to 5 s (128 k-points, spin-polarised) on 4 vCPUs (AMD EPYC), summing to 16 s.", "r²SCAN relaxation (10 atoms, 392 k-points, 6 steps): 6 s on 4 vCPUs (AMD EPYC).", "r²SCAN single point with band energies (10 atoms, 486 k-points, bands at 207 k-points): 5 s on 16 vCPUs (AMD EPYC).", "r²SCAN single point with density of states (10 atoms, 200 k-points, 1,600-point k-mesh for the density of states): 5 s on 4 vCPUs (AMD EPYC).", "r²SCAN+SOC single point with density of states (10 atoms, 200 k-points, 1,600-point k-mesh for the density of states): 14 s on 16 vCPUs (Intel Xeon).", "Together these used 7.9 vCPU-minutes."]}}